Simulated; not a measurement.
{"formula": "Sr2Zn6Si3", "space_group": "P-62m", "property": "relaxed structure and formation energy", "method": {"name": "r²SCAN", "program": "dft", "known_error": "On alloys and other crystals with few anions or none in our tests, it missed measured formation enthalpies by 0.05 eV per atom and volumes by 1.5% on average. Its competing phases and elements may have used any of our builds. Put on one zero, their energies agreed within 0.13 meV per atom in nine of ten, but about one magnetic run in fifty ended in another state."}, "notes": ["A learned potential took the relaxation's first steps, and DFT finished it. No distortion of lower symmetry was looked for, except any that an order of spins or orbitals brings, so the crystal may be unstable against one.", "The hull is built from a list of measured and predicted phases of these elements, in the same method. Most of those were relaxed by a learned potential and then loosely by DFT, which in a few left the potential's cell as it was.", "The states at the Fermi level are averaged over about 0.1 eV.", "A label such as Zn1 counts that element's sites, in the structure's order.", "The formation energy is relative to fcc Sr (ferromagnetic in r²SCAN, unlike the real metal; the moments lower that metal by about 8 meV per Sr atom), hcp Zn and diamond Si.", "Our list of phases has no other structure of this formula, so none was compared."], "structure": {"cell": {"a": 7.616, "c": 4.199}, "sites": [["Sr", "2c", "1/3", "2/3", 0], ["Zn", "3f", 0.1884, 0, 0], ["Zn", "3g", 0.6956, 0, 0.5], ["Si", "3g", 0.3562, 0, 0.5]], "relaxed_in": "r²SCAN", "before_relaxation": {"source": "a calculated one, made by putting other elements into a structure from the Materials Project or the Crystallography Open Database and relaxing it with the learned potential PET-OMat", "space_group": "P-62m", "cell": {"a": 7.696, "c": 4.231}, "sites": [["Sr", "2c", "1/3", "2/3", 0], ["Zn", "3f", 0.1906, 0, 0], ["Zn", "3g", 0.6986, 0, 0.5], ["Si", "3g", 0.3598, 0, 0.5]]}}, "values": {"formation_energy_eV_per_atom": -0.324, "energy_above_hull_meV_per_atom": 18, "cohesive_energy_eV_per_atom": 2.73, "band_gap_eV": 0.0, "states_at_fermi_level_per_eV_per_atom": 0.19, "unenhanced_sommerfeld_coefficient_mJ_per_K2_per_mol_of_atoms": 0.45, "density_g_per_cm3": 5.13, "volume_Å3_per_atom": 19.17, "magnetic_order": "none", "dimensions_of_bonding": 3, "is_polar": false, "nearest_neighbours_Å": {"Zn–Si": 2.46, "Sr–Si": 3.23}, "neighbours": {"Sr": "6 Si at 3.23 Å and 9 Zn (3 at 3.24 and 6 at 3.39 Å)", "Zn1": "2 Si at 2.46 Å, 6 Zn (2 at 2.49 and 4 at 2.92 Å) and 2 Sr at 3.24 Å", "Zn2": "3 Si (2 at 2.54 and 1 at 2.58 Å), 4 Zn at 2.92 Å and 4 Sr at 3.39 Å", "Si": "5 Zn (2 at 2.46, 2 at 2.54 and 1 at 2.58 Å) and 4 Sr at 3.23 Å"}, "lowest_mixture_of_other_formulas": [{"formula": "SrZn2Si2", "space_group": "I4/mmm", "share_of_atoms": 0.474, "formation_energy_eV_per_atom": -0.361, "structure_is_by_analogy": true}, {"formula": "Sr4Zn51", "space_group": "R-3", "share_of_atoms": 0.339, "formation_energy_eV_per_atom": -0.219, "structure_is_from": "the Materials Project"}, {"formula": "Sr3Zn2Si4", "space_group": "C2/m", "share_of_atoms": 0.187, "formation_energy_eV_per_atom": -0.518, "structure_is_from": "Alexandria"}], "energy_above_that_mixture_meV_per_atom": 18}, "notes_on_the_results": {"notes": ["The relaxed crystal is itself among the listed phases, one from OQMD.", "No lower state came from starting with parallel spins."]}, "run_times": {"relaxation_and_ground_state": ["The learned potential PET-MAD, first guess at the structure, which DFT may not use (11 atoms): 13 s on 4 vCPUs (AMD EPYC).", "r²SCAN single point, 5 runs (11 atoms): from 10 s (225 k-points, light settings) to 20 s (588 k-points) on 4 vCPUs (AMD EPYC), summing to 81 s.", "r²SCAN relaxation (11 atoms, 225 k-points, 4 steps): 7 s on 16 vCPUs (AMD EPYC).", "r²SCAN single point with band energies (11 atoms, 250 k-points, bands at 120 k-points): 13 s on 16 vCPUs (AMD EPYC).", "Together these used 12 vCPU-minutes."]}}